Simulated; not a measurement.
{"formula": "Na3MnTi2Te6", "space_group": "C2/m", "property": "band gap", "method": {"name": "HSE06, without phonons or spin–orbit coupling", "program": "dft", "known_error": "In our tests on 44 magnetic insulators of 3d metals, HSE06 missed the measured gap, mostly an edge of absorption, by 0.7 eV on average, and was usually too wide."}, "notes": ["The least direct gap is taken within one spin.", "Spin–orbit coupling, which is left out, may narrow this gap.", "In our tests on 257 tellurides, it took 0.2 eV off the gap in the median, and up to 0.6.", "HSE06 can hold up moments and open a false gap in a compound that is really a metal, as many with one d electron or a mixed valence are.", "HSE06 with spin–orbit coupling isn't set up here for magnets.", "Coordinates of k are in the reciprocal axes of the conventional cell.", "The remaining notes are on the crystal's structure and ground state.", "r²SCAN+rVV10 can choose the wrong magnetic order, or give one to a crystal that really has none."], "caution": "Some of these results are doubtful; see the notes after them.", "values": {"band_gap_eV": 0.6, "gap_type": "indirect", "valence_top_at": "zone-boundary point k = (0, 1, 0)", "conduction_bottom_at": "zone-boundary point k = (0.5, 0.5, −0.5)", "least_direct_gap_eV": 0.68, "least_direct_gap_at": "zone-boundary point k = (0, 1, 0)", "band_gap_with_spin_orbit_eV": null}, "structure": {"cell": {"a": 7.13, "b": 12.207, "c": 7.768, "beta": 107.84}, "sites": [["Na", "2a", 0, 0, 0], ["Na", "4g", 0, 0.3275, 0], ["Mn", "2d", 0, 0.5, 0.5], ["Ti", "4h", 0, 0.1514, 0.5], ["Te", "4i", 0.2375, 0, 0.7284], ["Te", "8j", 0.2365, 0.3299, 0.7058]], "relaxed_in": "r²SCAN+rVV10", "starting_structure": "a calculated one from the Alexandria database"}, "ground_state": {"method": "r²SCAN+rVV10", "program": "dft", "energy_above_hull_meV_per_atom": 19, "band_gap_eV": 0.05, "band_gap_with_spin_orbit_eV": 0.0, "magnetic_order": "ferromagnetic", "kind_of_order_is_decided_in_this_method": false}, "notes_on_the_results": {"notes": ["Both edges belong to the majority spin.", "HSE06's state is the lower of two that were found with the d or f orbitals filled differently, by 2 meV per atom.", "The remaining notes are on the crystal's structure and ground state.", "The magnetic order is undecided, since the lowest states are too close to rank with confidence.", "Calculated moments can open a gap as narrow as this crystal's in one that is really a metal, as r²SCAN's do in TaSe₂, though a real gap may also be wider."]}, "run_times": {"this_property": ["HSE06 single point with band energies, 3 runs (12 atoms, 3×3×3 k-mesh, spin-polarised): from 2.1 min to 3.4 min (both of those: bands at 11 k-points) on 16 vCPUs (Intel Xeon), summing to 8.4 min.", "PBEsol+U single point, 6 runs (12 atoms, 8 k-points, spin-polarised): 11 to 26 s each on 4 vCPUs (Intel Xeon), summing to 1.7 min.", "PBEsol+U search for the lowest filling of the orbitals (12 atoms, 8 k-points, spin-polarised, light settings): 7.8 min on 4 vCPUs (Intel Xeon).", "Together these used 2.9 vCPU-hours."]}}